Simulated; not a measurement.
{"material": "Fm-3m Au(111) on P-62m Pd₂Ge(11-21)", "family": "joints between two conductors", "design": {"substrate": "Pd2Ge", "film": "Au", "fit": 1}, "method": "One abrupt interface between two stoichiometric slabs in vacuum, at 0 K, with the film strained to the substrate. Each crystal was relaxed beforehand in r²SCAN+rVV10 in VASP. The learned potential PET-MAD ranked its faces and endings, and with D3 chose the arrangement, and but for a ferromagnet set the film's thinning and inner displacements and each slab's far face, which DFT holds as they are. r²SCAN+rVV10 in our DFT code (PAW, 480 eV, dipole correction) relaxed up to 6 Å on each side of the interface, and the same atoms of each slab alone, for up to three pairs of endings. The values are those of the pair with the highest work of separation less what its two cuts cost in the potential.", "check_against_measurements": {"summary": "The works were compared with published values for 30 pairs. The 6 pairs of solid elements, whose values rest on estimated surface energies, were 0.27 J/m² off (root mean square), but the 24 of a metal on a carbide, nitride or boride, mostly measured as liquid drops and then raised by 28% (the median by which the solid metals' calculated surface energies exceed their liquids' measured surface tensions), were 1.3 J/m² too high on average, and their differences hardly beat predicting none (1.15 against 1.26 J/m²). The work functions of 41 faces, nearly all of elements, were 0.31 eV off, and 0.11 eV too low on average. Works between other compounds, and the distance, are unchecked. About a fifth of the library was added after this comparison: most of its magnets, ordered alloys and semimetals, every crystal of over 24 atoms, and those with Pr, Nd or a noble gas.", "properties": {"work of separation": {"bar": "missed, with an error in a change of 1.18 J/m², against a bar of 0.45 and 1.44 for predicting no change", "least_change_taken_as_resolved": "1.45 J/m²"}, "contact potential": {"bar": "missed, with an error in a change of 0.41 eV, against a bar of 0.30 and 0.82 for predicting no change", "least_change_taken_as_resolved": "0.45 eV"}}}, "warnings": ["Nothing tests whether the two crystals would react, or whether this interface could be grown. Other faces, endings or oxygen contents can give very different values."], "substrate": {"formula": "Pd2Ge", "space_group": "P-62m", "lattice_lengths_A": [6.668, 6.668, 3.485], "face": "(11-21)", "cells_in_the_ending": 1, "outer_planes_before_relaxing": "Pd₂Ge₂, Pd₃ at 0.7 Å, PdGe at 1.2 Å, Pd₂Ge₂ at 2.5 Å", "bare_work_function_eV": 4.94}, "film": {"formula": "Au", "space_group": "Fm-3m", "lattice_lengths_A": [4.112, 4.112, 4.112], "face": "(111)", "cells_in_the_ending": 1, "outer_planes_before_relaxing": "Au, Au at 2.4 Å", "bare_work_function_eV": 5.34}, "fit": "8 cells of Au(111) on 1 of Pd₂Ge(11-21), with [2-31] along [1-213], in 55.7 Å² and 85 atoms; the film is strained by −0.7% and −4.2% in the plane and +3.3% along its normal", "values": {"work_of_separation_J_per_m2": 2.2, "shortest_distance_across_A": 2.57, "contact_potential_eV": 0.41}, "standard_errors": {}, "definitions": {"work_of_separation_J_per_m2": "The energy to part the interface into two relaxed slabs, with the film still strained.", "shortest_distance_across_A": "The shortest distance between an atom of the substrate and one of the film.", "contact_potential_eV": "The film's work function less the substrate's, on the bare faces that join."}, "search": ["the learned potential PET-MAD, with D3's dispersion, relaxed 32 placings, and has a work of separation of 2.23 J/m² for this one", "Pd₂Ge ends, before relaxing and in one cell of its face, in Pd₂Ge₂, Pd₃ at 0.7 Å, PdGe at 1.2 Å, Pd₂Ge₂ at 2.5 Å"], "other_endings": [], "bonding": "shortest distance across 2.57 Å (Au–Ge, the film's atom first); contacts within 1.17 times their covalent radii and 0.7 Å of both atoms' shortest: Au–Ge 7.2 per nm² at 2.57–2.66 Å, Au–Pd 25.1 per nm² at 2.74–3.16 Å", "structure": {"cell_A": [[7.524, 0.0, 0.0], [1.341, 7.403, 0.0], [0.0, 0.0, 35.84]], "symbols": "Ge Pd Pd Pd Pd Pd Pd Ge Ge Ge Pd Pd Pd Pd Pd Pd Ge Ge Ge Pd Pd Pd Pd Pd Pd Ge Ge Ge Pd Pd Pd Pd Pd Pd Ge Ge Ge Pd Pd Pd Pd Pd Pd Ge Ge Au Au Au Au Au Au Au Au Au Au Au Au Au Au Au Au Au Au Au Au Au Au Au Au Au Au Au Au Au Au Au Au Au Au Au Au Au Au Au Au", "substrate_atoms": 45, "positions_from_the_learned_potential_A": [[1.75, 6.91, 6.61], [3.29, 5.08, 6.82], [5.08, 2.94, 7.25], [7.86, 1.91, 7.18], [5.59, 0.02, 7.18], [8.15, 4.77, 7.71], [2.72, 0.24, 7.71], [5.58, 5.43, 7.61], [2.54, 2.88, 7.61], [6.2, 1.6, 8.99], [1.61, 7.09, 9.12], [3.4, 4.92, 9.56], [6.17, 4.05, 9.61], [3.79, 2.05, 9.6], [6.34, 6.85, 9.94], [1.0, 2.39, 9.94], [2.42, 0.1, 10.24], [8.34, 5.05, 10.24], [4.57, 3.54, 11.42], [6.17, 1.62, 11.48], [1.79, 6.86, 11.94], [4.55, 5.97, 11.98], [2.18, 3.99, 11.98], [3.41, 1.39, 12.37], [6.89, 4.3, 12.37], [0.81, 2.01, 12.57], [6.74, 6.96, 12.57], [2.93, 5.51, 13.81], [4.52, 3.6, 13.95], [6.32, 1.38, 14.33], [1.53, 0.52, 14.4], [8.08, 5.96, 14.39], [1.7, 3.33, 14.67], [5.27, 6.34, 14.67], [6.75, 3.85, 14.99], [3.83, 1.47, 15.01], [1.45, 7.23, 16.41], [3.05, 5.32, 16.29], [4.88, 3.17, 16.79], [7.58, 2.22, 16.81], [5.3, 0.35, 16.83], [7.76, 5.04, 16.99], [2.48, 0.62, 17.0], [5.32, 5.7, 17.15], [2.31, 3.14, 17.15], [7.16, 0.44, 29.23], [1.26, 0.75, 26.71], [2.01, 6.6, 24.25], [7.14, 0.46, 21.81], [1.19, 0.77, 19.41], [4.51, 1.36, 29.23], [6.13, 1.67, 26.71], [5.54, 0.13, 24.25], [4.51, 1.38, 21.78], [6.1, 1.72, 19.21], [1.42, 5.06, 29.23], [3.03, 5.37, 26.71], [2.45, 3.83, 24.25], [1.42, 5.08, 21.79], [3.02, 5.41, 19.18], [6.29, 5.99, 29.23], [7.9, 6.3, 26.71], [7.32, 4.75, 24.25], [6.27, 6.0, 21.82], [7.91, 6.38, 19.39], [3.63, 6.91, 29.23], [5.25, 7.22, 26.71], [4.66, 5.68, 24.25], [3.62, 6.92, 21.79], [5.23, 7.25, 19.37], [6.72, 3.21, 29.23], [0.82, 3.52, 26.71], [7.75, 1.98, 24.25], [6.71, 3.22, 21.78], [0.82, 3.56, 19.36], [4.07, 4.14, 29.23], [5.69, 4.45, 26.71], [5.1, 2.9, 24.25], [4.06, 4.15, 21.77], [5.71, 4.45, 19.34], [1.85, 2.29, 29.23], [3.47, 2.6, 26.71], [2.88, 1.05, 24.25], [1.85, 2.31, 21.82], [3.48, 2.59, 19.34]], "relaxed_positions_A": [[1.75, 6.91, 6.61], [3.29, 5.08, 6.82], [5.08, 2.94, 7.25], [7.86, 1.91, 7.18], [5.59, 0.02, 7.18], [8.15, 4.77, 7.71], [2.72, 0.24, 7.71], [5.58, 5.43, 7.61], [2.54, 2.88, 7.61], [6.2, 1.6, 8.99], [1.61, 7.09, 9.12], [3.4, 4.92, 9.56], [6.17, 4.05, 9.61], [3.79, 2.05, 9.6], [6.34, 6.85, 9.94], [1.0, 2.39, 9.94], [2.42, 0.1, 10.24], [8.34, 5.05, 10.24], [4.57, 3.54, 11.42], [6.17, 1.62, 11.48], [1.79, 6.86, 11.94], [4.55, 5.97, 11.98], [2.18, 3.99, 11.98], [3.41, 1.39, 12.37], [6.89, 4.3, 12.37], [0.81, 2.01, 12.57], [6.74, 6.96, 12.57], [2.93, 5.51, 13.82], [4.53, 3.59, 13.94], [6.35, 1.39, 14.34], [1.56, 0.53, 14.39], [8.06, 5.95, 14.39], [1.74, 3.35, 14.69], [5.25, 6.3, 14.7], [6.76, 3.87, 14.97], [3.84, 1.45, 14.98], [1.4, 7.31, 16.38], [2.99, 5.4, 16.35], [4.85, 3.23, 16.78], [7.56, 2.31, 16.8], [5.24, 0.39, 16.81], [7.7, 5.13, 17.03], [2.43, 0.69, 17.03], [5.26, 5.74, 17.17], [2.3, 3.21, 17.16], [7.15, 0.46, 29.22], [1.25, 0.77, 26.7], [2.0, 6.63, 24.24], [7.16, 0.45, 21.84], [1.2, 0.74, 19.47], [4.5, 1.39, 29.22], [6.12, 1.7, 26.7], [5.53, 0.15, 24.24], [4.53, 1.37, 21.78], [6.11, 1.71, 19.14], [1.41, 5.09, 29.22], [3.02, 5.4, 26.7], [2.44, 3.85, 24.24], [1.43, 5.06, 21.81], [3.04, 5.39, 19.29], [6.28, 6.02, 29.22], [7.89, 6.33, 26.7], [7.31, 4.78, 24.24], [6.28, 5.97, 21.82], [7.94, 6.37, 19.46], [3.62, 6.94, 29.22], [5.24, 7.25, 26.7], [4.65, 5.71, 24.24], [3.65, 6.91, 21.82], [5.26, 7.24, 19.37], [6.71, 3.24, 29.22], [0.81, 3.55, 26.7], [7.74, 2.0, 24.24], [6.73, 3.2, 21.78], [0.83, 3.53, 19.36], [4.06, 4.16, 29.22], [5.68, 4.47, 26.7], [5.09, 2.93, 24.24], [4.08, 4.14, 21.76], [5.74, 4.44, 19.33], [1.84, 2.31, 29.22], [3.46, 2.62, 26.7], [2.87, 1.08, 24.24], [1.88, 2.31, 21.83], [3.49, 2.56, 19.34]], "largest_force_eV_per_A": 0.016}, "run_times": ["structure search with the learned potential PET-MAD and D3 (85 atoms): 159 s on 16 vCPUs (Intel Xeon).", "r²SCAN+rVV10 relaxation of a slab in our DFT code, 3 runs (40 to 85 atoms): 25 to 108 s each on 16 vCPUs (AMD EPYC).", "r²SCAN+rVV10 single point of a slab in our DFT code, 3 runs (40 to 85 atoms): 32 to 240 s each on 16 vCPUs (AMD EPYC, Intel Xeon)."]}